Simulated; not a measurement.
{"formula": "In3AlO6", "space_group": "R-3", "property": "self-trapping of a carrier as a small polaron", "of": {"carrier": "electron"}, "method": {"name": "r²SCAN supercell at one k-point, searched from several distortions in PBEsol, with the carrier's self-interaction avoided by taking its energy from an orbital of the distorted, neutral cell and its forces from a run with a twentieth of it", "program": "VASP 6.6.1, with our DFT code for the permittivities", "known_error": "In 34 cases in oxides and halides, of which only three were free holes, it agreed with measurement on whether a carrier traps itself."}, "notes": ["A starting distortion around a single atom was calculated for In, and for no other element.", "Only a few of the crystal's bonds and sites were distorted, so a trap elsewhere isn't ruled out.", "The remaining notes are on the crystal's structure and ground state.", "The gap of an oxide of Zn, Cd, In or tetravalent Sn in r²SCAN is often half the real one."], "values": {"trapping_energy_eV": 0.0}, "structure": {"cell": {"a": 8.851, "c": 10.459}, "sites": [["In", "18f", 0.0422, 0.267, 0.2066], ["Al", "3a", 0, 0, 0], ["Al", "3b", 0, 0, 0.5], ["O", "18f", 0.0246, 0.1979, 0.4031], ["O", "18f", 0.0265, 0.1829, 0.8877]], "relaxed_in": "r²SCAN", "starting_structure": "a calculated one from the Alexandria database"}, "ground_state": {"method": "r²SCAN", "program": "our DFT code", "energy_above_hull_meV_per_atom": 25, "magnetic_order": "none"}, "notes_on_the_results": {"notes": ["The supercell has 80 atoms, and its images lie 10.5 Å apart. In that cell, at one mean-value k-point, away from Γ, VASP relaxed two starting distortions with PBEsol, in which none bound the electron, and then the likeliest of them with r²SCAN. In r²SCAN, at that k-point, the undistorted cell's lowest empty orbital is 50% on O and 47% on In, counting only what lies within spheres about the atoms, which would miss much of it if it is s-like.", "No self-trapped electron was found. From the likeliest starting structure it spread too far to count as localised in both functionals, even when the forces that it exerts on the atoms were artificially increased. So the trapping energy is given as 0. A large polaron, wider than the cell, isn't ruled out."]}, "run_times": {"this_property": ["Our DFT code, r²SCAN single point (20 atoms, 54 k-points): 8 s on 4 vCPUs (AMD EPYC).", "Our DFT code, r²SCAN DFPT Γ-point phonons, permittivity and Born charges with their ground state (20 atoms, 81 k-points, further k-points of its own for the field's response): 68 s on 16 vCPUs (AMD EPYC).", "pydefect, finite-size charge corrections: 2 s on 4 vCPUs (Intel Xeon)."]}}